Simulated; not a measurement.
{"formula": "NiPt2O6", "space_group": "P-31m", "property": "relaxed structure and formation energy", "method": {"name": "r²SCAN+U (U = 2.4 eV on Ni)", "program": "our DFT code", "known_error": "On oxides and halides with a U in our tests, it missed measured formation enthalpies by 0.03 eV per atom and volumes by 1% on average. Its competing phases and elements may have used any of our builds. Put on one zero, their energies agreed within 0.13 meV per atom in nine of ten, but about one magnetic run in fifty ended in another state."}, "notes": ["A learned potential took the relaxation's first steps, and DFT finished it. No distortion of lower symmetry was looked for, except any that an order of spins or orbitals brings, so the crystal may be unstable against one.", "The values with spin–orbit coupling rest on a further run, with no atom moved and the spins started along c. All the others leave it out. In our tests on six compounds, our DFT code and VASP differed by 0.01 eV per atom on average in the coupling's effect on the formation energy.", "The hull is built from a list of measured and predicted phases of these elements, in the same method. Most of those were relaxed by a learned potential and then loosely by DFT, which in a few left the potential's cell as it was.", "The energies of the metals with a U, and of O₂, F₂ and Cl₂, each have a shift that is fitted to measured formation enthalpies.", "The states at the Fermi level are averaged over about 0.1 eV.", "The formation energy is relative to Ni's fitted energy, fcc Pt and O₂'s fitted energy.", "Our list of phases has no other structure of this formula, so none was compared.", "r²SCAN+U can choose the wrong magnetic order, or give one to a crystal that really has none."], "caution": "Some of these results are doubtful; see the notes after them.", "values": {"formation_energy_eV_per_atom": -0.683, "energy_above_hull_meV_per_atom": 77, "band_gap_eV": 0.0, "states_at_fermi_level_per_eV_per_atom": 0.32, "unenhanced_sommerfeld_coefficient_mJ_per_K2_per_mol_of_atoms": 0.76, "density_g_per_cm3": 9.4, "volume_Å3_per_atom": 10.69, "magnetic_order": "ferromagnetic", "kind_of_order_is_decided_in_this_method": true, "net_moment_μB_per_formula_unit": 4.0, "formation_energy_with_spin_orbit_eV_per_atom": -0.707, "band_gap_with_spin_orbit_eV": 0.0, "states_at_fermi_level_with_spin_orbit_per_eV_per_atom": 0.4, "dimensions_of_bonding": 3, "is_polar": false, "nearest_neighbours_Å": {"Pt–O": 1.98, "Ni–O": 2.07}, "neighbours": {"Ni": "6 O at 2.07 Å [NiO₆ octahedron, angles 84 to 96°]", "Pt": "6 O at 1.98 Å [PtO₆ octahedron, angles 83 to 95°]", "O": "2 Pt at 1.98 Å and 1 Ni at 2.07 Å"}, "shortest_distances_of_other_pairs_Å": {"Pt–Pt": 2.97, "Ni–Pt": 3.64}, "lowest_mixture_of_other_formulas": [{"formula": "PtO2", "space_group": "Pnnm", "share_of_atoms": 0.667, "formation_energy_eV_per_atom": -0.724, "structure_is_from": "the Materials Project"}, {"formula": "Ni7O8", "space_group": "Fm-3m", "share_of_atoms": 0.238, "formation_energy_eV_per_atom": -1.166, "structure_is_from": "our own calculations"}, {"formula": "O2", "share_of_atoms": 0.095}], "energy_above_that_mixture_meV_per_atom": 77}, "structure": {"cell": {"a": 5.139, "c": 4.208}, "sites": [["Ni", "1a", 0, 0, 0], ["Pt", "2d", "1/3", "2/3", 0.5], ["O", "6k", 0.346, 0, 0.2518]], "relaxed_in": "r²SCAN+U (U = 2.4 eV on Ni)", "before_relaxation": {"source": "a calculated one from the Alexandria database", "space_group": "P-31m", "cell": {"a": 5.207, "c": 4.284}, "sites": [["Ni", "1a", 0, 0, 0], ["Pt", "2d", "1/3", "2/3", 0.5], ["O", "6k", 0.3471, 0, 0.2516]]}}, "notes_on_the_results": {"notes": ["Through its 6 O, Ni shares corners with 12 Pt. Through its 6 O, Pt shares edges with 3 Pt, and corners with 6 Ni.", "The Ni ions lie on a symmetry axis and, by a rough count from the net moment, may have their d level partly filled. Uniform strains that split it led to no clearly lower state, but no run started from a Jahn–Teller distortion that alternates from ion to ion. So r²SCAN+U could have missed a gap that needs such a distortion, or an order of the orbitals or charges.", "Occupations of the d shells' natural orbitals, out of 1 for each spin, with U = 2.4 eV on Ni: Ni, majority 1.00 × 3, 0.99 × 2 and minority 0.98 × 3, 0.15 × 2.", "The electrons with a U may settle in several states, and this is the lowest that a search found in this cell.", "The crystal comes out as a metal with its U, which suits insulators: a U favours moments, and an order of charges or orbitals that would open a gap can be missed."]}, "run_times": {"relaxation_and_ground_state": ["The learned potential PET-OMat, first guess at the structure, which DFT may not use (9 atoms): 16 s on 4 vCPUs (AMD EPYC).", "Our DFT code, r²SCAN+U single point, 15 runs (9 atoms): from 8 s (96 k-points, spin-polarised) to 30 s (252 k-points, spin-polarised, light settings) on 4 vCPUs (AMD EPYC), summing to 3.6 min.", "Our DFT code, r²SCAN+U single point, 9 runs (spin-polarised): from 9 s (18 atoms, 162 k-points, light settings) to 22 s (18 atoms, 600 k-points) on 16 vCPUs (AMD EPYC), summing to 2.2 min.", "Our DFT code, r²SCAN+U search for the lowest filling of the orbitals, 2 runs (9 atoms, 36 k-points, spin-polarised, light settings): 8 to 17 s each on 4 vCPUs (AMD EPYC).", "Our DFT code, r²SCAN+U relaxation, 2 runs (spin-polarised, 6 steps): 17 s (9 atoms, 576 k-points) and 26 s (18 atoms, 320 k-points) on 16 vCPUs (AMD EPYC).", "Our DFT code, r²SCAN+U single point with band energies, 3 runs (9 atoms, 1,200 k-points, spin-polarised): from 10 s (bands at 24 k-points) to 12 s (bands at 55 k-points) on 16 vCPUs (AMD EPYC), summing to 34 s.", "Our DFT code, r²SCAN+U single point with density of states (9 atoms, 252 k-points, 2,016-point k-mesh for the density of states, spin-polarised): 13 s on 16 vCPUs (AMD EPYC).", "Our DFT code, r²SCAN+U+SOC single point with density of states (9 atoms, 252 k-points, 2,016-point k-mesh for the density of states): 66 s on 16 vCPUs (AMD EPYC).", "Together these used 94 vCPU-minutes."]}}